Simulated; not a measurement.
{"formula": "AlTiO3", "space_group": "P1", "property": "relaxed structure and formation energy", "method": {"name": "r²SCAN+U (U = 1.4 eV on Ti)", "program": "dft", "known_error": "On oxides and halides with a U in our tests, it missed measured formation enthalpies by 0.03 eV per atom and volumes by 1% on average. Its competing phases and elements may have used any of our builds. Put on one zero, their energies agreed within 0.13 meV per atom in nine of ten, but about one magnetic run in fifty ended in another state."}, "notes": ["A learned potential took the relaxation's first steps, and DFT finished it. No distortion of lower symmetry was looked for, except any that an order of spins or orbitals brings, so the crystal may be unstable against one.", "The hull is built from a list of measured and predicted phases of these elements, in the same method. Most of those were relaxed by a learned potential and then loosely by DFT, which in a few left the potential's cell as it was.", "The energies of the metals with a U, and of O₂, F₂ and Cl₂, each have a shift that is fitted to measured formation enthalpies.", "A label such as Al1 counts that element's sites, in the structure's order.", "The crystal's structure is within 0.1 Å of space group P-1.", "The formation energy is relative to fcc Al, Ti's fitted energy and O₂'s fitted energy.", "Its gap is called direct or indirect in the zone of the magnetic cell, which is twice as large as the crystal's primitive cell and folds its bands.", "In our tests on six oxides and oxyhalides of Ti or V with one d electron, the gap in r²SCAN with a U was 0.1 to 0.7 eV too narrow in three, but about 0.8 too wide in the three whose measured gaps are only 0.1 to 0.2 eV.", "r²SCAN+U can choose the wrong magnetic order, or give one to a crystal that really has none.", "A U can give moments to a compound with one d electron that really has none, as it does the metal SrVO₃, and VO₂, whose ions really pair.", "With a U, an order of the d orbitals can distort a crystal far more than it really does."], "caution": "Some of these results are doubtful; see the notes after them.", "values": {"formation_energy_eV_per_atom": -3.239, "energy_above_hull_meV_per_atom": 33, "band_gap_eV": 1.4, "gap_is_direct": false, "least_direct_gap_eV": 1.42, "density_g_per_cm3": 4.23, "volume_Å3_per_atom": 9.64, "magnetic_order": "antiferromagnetic", "kind_of_order_is_decided_in_this_method": true, "net_moment_μB_per_formula_unit": 0.0, "dimensions_of_bonding": 3, "is_polar": false, "nearest_neighbours_Å": {"Al–O": 1.85, "Ti–O": 1.94}, "neighbours": {"Al1 and Al2": "6 O at 1.85 to 2.02 Å [AlO₆ octahedron, angles 82 to 101°]", "Ti1 and Ti2": "6 O at 1.94 to 2.17 Å [TiO₆ octahedron, uneven bonds, angles 74 to 102°]", "O1, O2, O3, O4, O5 and O6": "2 Al at 1.85 to 2.02 Å and 2 Ti at 1.94 to 2.17 Å"}, "shortest_distances_of_other_pairs_Å": {"Al–Ti": 2.77, "Ti–Ti": 2.84, "Al–Al": 2.87}, "lowest_mixture_of_other_formulas": [{"formula": "Al2O3", "space_group": "R-3c", "share_of_atoms": 0.5, "formation_energy_eV_per_atom": -3.397, "structure_is_from": "the Materials Project"}, {"formula": "Ti2O3", "space_group": "Immm", "share_of_atoms": 0.5, "formation_energy_eV_per_atom": -3.146, "structure_is_from": "OQMD"}], "energy_above_that_mixture_meV_per_atom": 33}, "structure": {"cell": {"a": 4.926, "b": 4.933, "c": 5.328, "alpha": 63.46, "beta": 63.83, "gamma": 60.2}, "sites": [["Al", "1a", 0, 0, 0], ["Al", "1a", 0.3038, 0.3044, 0.0909], ["Ti", "1a", 0.5147, 0.5011, 0.4851], ["Ti", "1a", 0.7854, 0.8113, 0.6061], ["O", "1a", 0.1069, 0.7061, 0.8117], ["O", "1a", 0.2078, 0.5893, 0.2889], ["O", "1a", 0.3817, 0.0916, 0.8098], ["O", "1a", 0.6009, 0.9258, 0.2712], ["O", "1a", 0.7113, 0.3762, 0.8073], ["O", "1a", 0.9366, 0.199, 0.2771]], "relaxed_in": "r²SCAN+U (U = 1.4 eV on Ti)", "before_relaxation": {"source": "a calculated one from the Alexandria database", "space_group": "R-3", "cell": {"a": 4.936, "c": 13.889}, "sites": [["Al", "6c", 0, 0, 0.1517], ["Ti", "6c", 0, 0, 0.3514], ["O", "18f", 0.0168, 0.3157, 0.7551]]}}, "notes_on_the_results": {"notes": ["The crystal's relaxation began in space group R-3 with 10 atoms in the primitive cell, and didn't keep that symmetry.", "Through its 6 O, each Al shares a face with 1 Ti, edges with 3 Al, and corners with 9 Ti. Through its 6 O, each Ti shares a face with 1 Al, edges with 3 Ti, and corners with 9 Al.", "Occupations of the d shells' natural orbitals, out of 1 for each spin, with U = 1.4 eV on Ti: Ti2, majority 0.91, 0.24, 0.21, 0.18, 0.11 and minority 0.21, 0.20, 0.10, 0.09, 0.07; Ti1, majority 0.91, 0.25, 0.20, 0.18, 0.11 and minority 0.22, 0.19, 0.10, 0.09, 0.07.", "The electrons with a U may settle in several states, and this is the lowest that a search found in this cell. The orbitals with a U have less symmetry than the starting structure, and the atoms were free to follow."]}, "run_times": {"relaxation_and_ground_state": ["The learned potential PET-MAD, first guess at the structure, which DFT may not use (10 atoms): 16 s on 4 vCPUs (AMD EPYC).", "r²SCAN+U single point (10 atoms, 100 k-points, spin-polarised): 9 s on 4 vCPUs (AMD EPYC).", "r²SCAN+U search for the lowest filling of the orbitals, 3 runs (spin-polarised, light settings): from 37 s (20 atoms, 18 k-points) to 1.9 min (10 atoms, 3×3×3 k-mesh) on 4 vCPUs (AMD EPYC), summing to 3.2 min.", "r²SCAN+U single point, 17 runs: from 10 s (10 atoms, 5×5×5 k-mesh, light settings) to 29 s (10 atoms, 100 k-points, spin-polarised) on 4 vCPUs, summing to 5.3 min.", "r²SCAN+U single point, 15 runs (spin-polarised, light settings): from 9 s (20 atoms, 72 k-points) to 27 s (40 atoms, 36 k-points) on 16 vCPUs (AMD EPYC), summing to 2.9 min.", "r²SCAN+U relaxation, 6 runs (spin-polarised): from 22 s (10 atoms, 448 k-points, 2 steps) to 54 s (20 atoms, 224 k-points, 5 steps) on 16 vCPUs (AMD EPYC), summing to 3.2 min.", "r²SCAN+U single point with band energies, 2 runs (20 atoms, 224 k-points, spin-polarised): 35 s (bands at 46 k-points) and 55 s (bands at 190 k-points) on 16 vCPUs (AMD EPYC).", "Together these used 2.6 vCPU-hours."]}}